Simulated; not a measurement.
{"reaction": "GeCl3(acac) → GeCl3 + acac", "what": "Loss of acac from (acetylacetonato)trichlorogermane as a radical, in the gas", "ligands": {"acac": "acetylacetonato"}, "about": "Each species is calculated as one uncharged molecule in vacuum, in its lowest form found, whatever its form in a real solid, liquid or vapour. Molecules are chosen to fill series, and some have never been made.", "series": ["Loss of acac from MCl3(acac) as a radical, in the gas", "Loss of X from GeCl3X as a radical, in the gas"], "method": {"program": "The DFT code, in Gaussian basis sets, with all electrons and scalar relativity (X2C).", "structures": "Shapes, conformers and spins were searched with the learned potential OrbMol-v2. The lowest few of each spin were then relaxed in PBE0-D3(BJ), which also gave the harmonic vibrations. That used x2c-TZVPPall on C and H, and the energies' basis on other atoms.", "energies": "Single points on those structures, each with a search for lower electronic states, in x2c-TZVPPall (quadruple zeta from K on) with added diffuse functions, and with no counterpoise correction. Open shells are unrestricted, and so is a singlet where that lowers it. Each species has the spin that is lowest in ωB97M-V, which is the main method. ωB97M(2) is a double hybrid.", "CCSD(T)": "On restricted Hartree–Fock orbitals, in x2c-TZVPPall, plus MP2's change on going to x2c-QZVPPall with added diffuse functions. Hf to Hg instead have cc-pwCVTZ-PP and cc-pwCVQZ-PP, with core potentials. The valence is correlated, with any shells just under it, and the rest is frozen. It isn't extrapolated to a complete basis.", "thermal_terms": "An ideal gas at 1 bar, of rigid rotors with PBE0-D3(BJ)'s unscaled harmonic vibrations. The entropy of modes under about 100 cm⁻¹ is damped by Grimme's formula. Only one conformer counts, so entropies and free energies of floppy molecules are rough. All the methods share these terms, and the spin–orbit shift.", "charges_and_bond_orders": "Intrinsic charges and spin populations come from the DFT code's own form of intrinsic atomic orbitals, and bond orders are Wiberg–Mayer indices in similar orbitals.", "spin_orbit_coupling": "Only degenerate radicals' first-order lowering is counted, from their PBE0 orbitals, or for a free atom from the DFT code's built-in PBE atom."}, "check_against_measurements": "This reaction counts as unchecked, as the check had too few cases like it. On 36 measured main-group bond enthalpies (nearly all to H, halogens or alkyls, and none of them to Ga or In), ωB97M-V is off by a mean of 10 kJ/mol (3.1%), and passes the marks that were set beforehand.", "check_of_the_search": "Of 139 random reactions that were searched again, with 2.5 times the effort and other random starts, 0 of 263 species and 2 of 32 saddles came out over 4 kJ/mol lower. The largest fall in a barrier was 41 kJ/mol (13%). The reaction enthalpies moved by a mean of 0.1 kJ/mol (0.04%). That leaves out 1 whose repeat hadn't ended.", "products_less_reactants": {"enthalpy_at_298_K_kJ_per_mol": {"ωB97M-V": 287.1, "PBE0-D3(BJ)": 277.8, "r²SCAN-D4": 276.3, "ωB97M(2)": 301.3, "CCSD(T)": 294.6}, "agreement": "The 5 values agree on its sign. They span 25 kJ/mol, or 9% of ωB97M-V's.", "its_parts_kJ_per_mol": {"ωB97M-V electronic energy": 298.6, "spin–orbit shift": 0.0, "PBE0-D3(BJ) zero-point energy": -13.5, "heating to 298 K": 2.1}, "PBE0-D3(BJ)_entropy_at_298_K_J_per_mol_K": 210, "ωB97M-V_Gibbs_energy_at_1_bar_kJ_per_mol": {"298 K": 225, "500 K": 181, "700 K": 138}, "D3(BJ)_dispersion's_part_of_PBE0's_value_kJ_per_mol": 17.9}, "the_broken_bond_in_PBE0-D3(BJ)": {"ligand": "acac", "binds": "by 2 of its 2 possible donor atoms", "distances_Å": {"Ge–O": [1.85, 2.009]}, "sum_of_those_bonds'_orders": 0.97, "ligand's_intrinsic_charge_e": -0.26, "ligand's_Bader_charge_e": -0.58, "electronic_energy_to_part_the_unrelaxed_fragments_kJ_per_mol": 375, "their_relaxation_afterwards_kJ_per_mol": {"the rest": -24, "the ligand": -63}}, "ceilings_on_the_rate": {"method": "A rough ceiling, as no path was searched: the equilibrium constant, times the rate at which the two products would rejoin if every collision of hard spheres 5 Å across did so, and at most kT/h. A barrier to rejoining, a change of spin or the need to line up makes the real rate lower, perhaps by powers of ten. It's the forward rate alone, in the high-pressure limit, so a small molecule at a reactor's pressure can be far slower, and a surface far faster. The rates aren't checked against measurements, and an error of 10 kJ/mol changes one 8-fold at 300 °C. The methods share their entropies, whose error can be tenfold too, and isn't in the spread.", "200 °C": {"log10_of_the_rate_per_s": {"ωB97M-V": -10.9, "PBE0-D3(BJ)": -9.9, "r²SCAN-D4": -9.7, "ωB97M(2)": -12.5, "CCSD(T)": -11.7}, "spread_across_methods_in_powers_of_ten": 2.8, "in_ωB97M-V": {"set_by": "the products' parting", "ΔH_kJ_per_mol": 286, "log10_of_the_prefactor_of_exp(−ΔH/RT)_per_s": 20.6}}, "300 °C": {"log10_of_the_rate_per_s": {"ωB97M-V": -5.4, "PBE0-D3(BJ)": -4.5, "r²SCAN-D4": -4.4, "ωB97M(2)": -6.7, "CCSD(T)": -6.1}, "spread_across_methods_in_powers_of_ten": 2.3, "in_ωB97M-V": {"set_by": "the products' parting", "ΔH_kJ_per_mol": 285, "log10_of_the_prefactor_of_exp(−ΔH/RT)_per_s": 20.6}}, "400 °C": {"log10_of_the_rate_per_s": {"ωB97M-V": -1.5, "PBE0-D3(BJ)": -0.8, "r²SCAN-D4": -0.7, "ωB97M(2)": -2.6, "CCSD(T)": -2.1}, "spread_across_methods_in_powers_of_ten": 1.9, "in_ωB97M-V": {"set_by": "the products' parting", "ΔH_kJ_per_mol": 284, "log10_of_the_prefactor_of_exp(−ΔH/RT)_per_s": 20.5}}}, "species": [{"species": "GeCl3(acac)", "name": "(acetylacetonato)trichlorogermane", "formula": "C5H7Cl3GeO2", "spin": "singlet", "starts_relaxed": {"by the learned potential": 24, "by DFT, until clearly higher": 1}, "in_PBE0-D3(BJ)": {"bonds_to_the_centre": [{"ligand": "Cl", "count": 1, "distances_Å": {"Ge–Cl": 2.186}, "bond_order": 0.78, "relaxed_force_constant_N_per_m": 198, "ligand's_intrinsic_charge_e": -0.35}, {"ligand": "Cl", "count": 1, "distances_Å": {"Ge–Cl": 2.151}, "bond_order": 0.84, "relaxed_force_constant_N_per_m": 221, "ligand's_intrinsic_charge_e": -0.31}, {"ligand": "Cl", "count": 1, "distances_Å": {"Ge–Cl": 2.139}, "bond_order": 0.86, "relaxed_force_constant_N_per_m": 231, "ligand's_intrinsic_charge_e": -0.29}, {"ligand": "acac", "count": 1, "binds": "by 2 of its 2 possible donor atoms", "distances_Å": {"Ge–O": [1.85, 2.009]}, "sum_of_those_bonds'_orders": 0.97, "ligand's_intrinsic_charge_e": -0.26}], "angles_degrees": {"Cl–Ge–Cl": [97, 122], "Cl–Ge–O": [85, 86, 89, 116, 121, 175], "O–Ge–O": [87]}, "centre's_charge_e": {"intrinsic": 1.21, "Bader": 2.19}, "dipole_moment_D": 7.26, "highest_filled_level_eV": -7.91, "orbital_gap_eV": 5.46, "zero_point_energy_kJ_per_mol": 309.0, "entropy_at_298_K_J_per_mol_K": 500, "strongest_harmonic_infrared_bands_[cm⁻¹,km/mol]": [[377, 85], [1325, 97], [1422, 113], [1587, 588], [1660, 489]], "atoms_Å": "Ge 0.000 0.000 0.000; Cl -0.222 -2.140 0.390; Cl -2.095 0.476 -0.119; Cl 1.163 0.455 1.737; C 1.189 -0.556 -3.896; C 0.826 0.257 -2.707; O 0.821 -0.425 -1.602; C 0.558 1.602 -2.797; C 0.370 2.396 -1.655; C 0.230 3.874 -1.770; O 0.319 1.923 -0.488; H 1.214 0.041 -4.805; H 0.469 -1.370 -4.005; H 2.166 -1.015 -3.730; H 0.586 2.073 -3.768; H -0.818 4.130 -1.591; H 0.523 4.243 -2.751; H 0.818 4.358 -0.990"}}, {"species": "GeCl3", "name": "germanium trichloride", "formula": "Cl3Ge", "spin": "doublet", "⟨S²⟩_in_ωB97M-V": 0.754, "starts_relaxed": {"by the learned potential": 16, "by DFT, until clearly higher": 3}, "in_PBE0-D3(BJ)": {"bonds_to_the_centre": [{"ligand": "Cl", "count": 3, "distances_Å": {"Ge–Cl": 2.149}, "bond_order": 0.96, "relaxed_force_constant_N_per_m": 230, "ligand's_intrinsic_charge_e": -0.26}], "angles_degrees": {"Cl–Ge–Cl": [109]}, "centre's_charge_e": {"intrinsic": 0.78, "Bader": 1.49}, "centre's_intrinsic_spin_population": 0.59, "dipole_moment_D": 1.15, "highest_filled_level_eV": -7.64, "orbital_gap_eV": 2.95, "zero_point_energy_kJ_per_mol": 9.8, "entropy_at_298_K_J_per_mol_K": 336, "strongest_harmonic_infrared_bands_[cm⁻¹,km/mol]": [[128, 3], [162, 4], [379, 9], [418, 183]], "atoms_Å": "Ge 0.000 0.000 0.000; Cl 1.586 -1.138 -0.899; Cl 0.638 2.044 0.179; Cl -0.378 -0.783 1.965"}}, {"species": "acac", "name": "the neutral radical of the acetylacetonato ligand", "formula": "C5H7O2", "smiles": "CC(=O)C=C(C)[O]", "spin": "doublet", "⟨S²⟩_in_ωB97M-V": 0.77}], "run_times": ["search over shapes, conformers and spins, with the learned potential OrbMol-v2, 3 runs (4 to 18 atoms): 15 to 150 s each on 4 vCPUs (AMD EPYC).", "PBE0-D3(BJ) relaxations and vibrations, in the DFT code (18 atoms): 298 s on 8 vCPUs (AMD EPYC).", "single points in four functionals, with PBE0's charges and bond orders, in the DFT code (18 atoms): 139 s on 8 vCPUs (AMD EPYC).", "PBE0-D3(BJ) relaxations and vibrations, in the DFT code, 2 runs (4 to 14 atoms): 62 to 241 s each on 4 vCPUs (AMD EPYC).", "single points in four functionals, with PBE0's charges and bond orders, in the DFT code, 2 runs (4 to 14 atoms): 41 to 60 s each on 4 vCPUs (AMD EPYC).", "CCSD(T) in a triple-zeta basis, and MP2 in a quadruple-zeta one, in the DFT code (18 atoms): 27 s on one H100.", "CCSD(T) in a triple-zeta basis, and MP2 in a quadruple-zeta one, in the DFT code (4 atoms): 48 s on 8 vCPUs (AMD EPYC).", "CCSD(T) in a triple-zeta basis, and MP2 in a quadruple-zeta one, in the DFT code (14 atoms): 330 s on 16 vCPUs (AMD EPYC).", "PBE0-D3(BJ) single points of the two unrelaxed fragments, in the DFT code (14 atoms): 11 s on 8 vCPUs (AMD EPYC)."]}